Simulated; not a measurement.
{"formula": "Mg2HfVO6", "space_group": "P1", "property": "electric field gradients and quadrupole couplings", "method": {"name": "r²SCAN+U (U = 1 eV on V)", "program": "dft", "known_error": "In our tests on 74 crystals, none a known magnet or with a U, 83 quadrupole couplings lay typically 10% from the measured ones, but small ones can be far off, and in four salts with nearly degenerate d orbitals Fe's Mössbauer splittings were mostly 1.6 to 3 times too large."}, "notes": ["The gradients are for atoms at rest. Vzz is the tensor's principal value of largest size. A coupling is the size of eQVzz/h, for the isotope's tabulated quadrupole moment Q (Stone, IAEA, INDC(NDS)-0833, 2021). A site's number counts its element's sites in the structure's order.", "Spin–orbit coupling is left out, which can move the gradients at and beside Hf. In our tests it moved some heavy elements' by next to nothing, and Bi's in Bi₂Se₃ by over half.", "The gradients are those of the magnetic state, whose order, uneven filling of the orbitals or slight distortion can give a site a gradient or an asymmetry that the structure's symmetry forbids. Where it makes a site's atoms differ, the largest is given. An NQR line leaves out the hyperfine field of that order, which would split it.", "The remaining notes are on the crystal's structure and ground state.", "r²SCAN+U can choose the wrong magnetic order, or give one to a crystal that really has none.", "A U can give moments to a compound with one d electron that really has none, as it does the metal SrVO₃, and VO₂, whose ions really pair."], "caution": "Some of these results are doubtful; see the notes after them.", "structure": {"cell": {"a": 5.127, "b": 5.143, "c": 5.49, "alpha": 62.16, "beta": 62.52, "gamma": 60.53}, "sites": [["Mg", "1a", 0, 0, 0], ["Mg", "1a", 0.4958, 0.5109, 0.498], ["Hf", "1a", 0.7915, 0.789, 0.6364], ["V", "1a", 0.2925, 0.3032, 0.1247], ["O", "1a", 0.0861, 0.4031, 0.833], ["O", "1a", 0.176, 0.9311, 0.3206], ["O", "1a", 0.3931, 0.6885, 0.8268], ["O", "1a", 0.5478, 0.2038, 0.3158], ["O", "1a", 0.6733, 0.0951, 0.8295], ["O", "1a", 0.9113, 0.5807, 0.3161]], "relaxed_in": "r²SCAN+U (U = 1 eV on V)", "starting_structure": "a calculated one from the Alexandria database"}, "values": {"sites": {"Mg1": {"Vzz_1e21_V_per_m2": 1.03, "asymmetry": 0.26, "isotope": "25Mg", "quadrupole_coupling_size_MHz": 4.95, "highest_NQR_line_MHz": 1.47}, "Mg2": {"Vzz_1e21_V_per_m2": -0.63, "asymmetry": 0.75, "isotope": "25Mg", "quadrupole_coupling_size_MHz": 3.02, "highest_NQR_line_MHz": 0.833}, "Hf": {"Vzz_1e21_V_per_m2": 15.6, "asymmetry": 0.26, "isotope": "177Hf", "quadrupole_coupling_size_MHz": 1270, "highest_NQR_line_MHz": 270}, "V": {"Vzz_1e21_V_per_m2": 7.93, "asymmetry": 0.09, "Vzz_axis": "at 15° to its shortest bond (to O)", "isotope": "51V", "quadrupole_coupling_size_MHz": 9.97, "highest_NQR_line_MHz": 2.13}, "O1": {"Vzz_1e21_V_per_m2": 2.45, "asymmetry": 0.9, "isotope": "17O", "quadrupole_coupling_size_MHz": 1.52, "highest_NQR_line_MHz": 0.408}, "O2": {"Vzz_1e21_V_per_m2": -4.07, "asymmetry": 0.87, "isotope": "17O", "quadrupole_coupling_size_MHz": 2.52, "highest_NQR_line_MHz": 0.68}, "O3": {"Vzz_1e21_V_per_m2": 3.39, "asymmetry": 0.47, "isotope": "17O", "quadrupole_coupling_size_MHz": 2.1, "highest_NQR_line_MHz": 0.606}, "O4": {"Vzz_1e21_V_per_m2": 1.9, "asymmetry": 0.9, "isotope": "17O", "quadrupole_coupling_size_MHz": 1.17, "highest_NQR_line_MHz": 0.316}, "O5": {"Vzz_1e21_V_per_m2": -3.23, "asymmetry": 0.8, "isotope": "17O", "quadrupole_coupling_size_MHz": 2.0, "highest_NQR_line_MHz": 0.547}, "O6": {"Vzz_1e21_V_per_m2": 3.95, "asymmetry": 0.54, "isotope": "17O", "quadrupole_coupling_size_MHz": 2.44, "highest_NQR_line_MHz": 0.697}}}, "ground_state": {"method": "r²SCAN+U", "program": "dft", "energy_above_hull_meV_per_atom": 66, "magnetic_order": "ferromagnetic", "kind_of_order_is_decided_in_this_method": false}, "notes_on_the_results": {"notes": ["By Löwdin's projections, V's d orbitals hold 3.12 electrons, and dxy + dx²−y² − (dxz + dyz)/2 − dz² is +0.62, with z along the axis of Vzz. These counts move charge from anions to cations, so they compare only between sites with like neighbours, and to about 0.03 electron. A positive imbalance makes Vzz more positive, but uneven p orbitals, which aren't counted, often outweigh it.", "Where the asymmetry is near 1, Vzz's sign and axis say little.", "The remaining notes are on the crystal's structure and ground state.", "The magnetic order is undecided, since the lowest states are too close to rank with confidence.", "The gap depends on the order: in r²SCAN+U and on the same k-points, another state, with opposed spins and no net moment, has a gap that is 0.13 eV wider.", "The electrons with a U may settle in several states, and this is the lowest that a search found in this cell."]}, "run_times": {"this_property": ["r²SCAN+U single point with electric field gradients (10 atoms, 392 k-points, spin-polarised): 47 s on 16 vCPUs (AMD EPYC).", "r²SCAN+U single point (10 atoms, 392 k-points, spin-polarised): 49 s on 16 vCPUs (AMD EPYC).", "Together these used 26 vCPU-minutes."]}}